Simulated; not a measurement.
{"formula": "YAu", "space_group": "Pm-3m", "property": "relaxed structure and ground state", "method": {"name": "PBE0", "program": "dft", "in_general": "The crystal is relaxed with density functional theory in a plane-wave PAW code, using PBE0, a hybrid functional with a quarter of exact exchange, with spin. DFT starts from a learned potential's guess (PET-MAD or PET-OMat) where that lies near the starting structure, and from the starting structure too where the guess goes far. A few collinear magnetic orders are tried wherever a moment survives, and the relaxation keeps the starting symmetry unless such an order lowers it. All this is at 0 K, for perfectly ordered crystals, without zero-point energy, spin–orbit coupling, a Hubbard U or long-range dispersion forces. Here r²SCAN relaxes each crystal first and searches its magnetic orders. PBE0 then relaxes it again on a coarser k-mesh, and its energy is corrected to the usual mesh by the change that r²SCAN shows between the two. In HSE06, where we tested it, that leaves an error of about 2 meV per atom in an insulator, and up to 20 in a metal. Where both functionals give a crystal no moments and a gap of over 0.15 eV, and r²SCAN shows that the coarser mesh displaces its structure, that is corrected in the same way."}, "notes": ["PBE0 began from r²SCAN's result, and ran on a coarser k-mesh. Its energy is corrected to the usual mesh by the change that r²SCAN shows between the two, which in a metal leaves it uncertain by 5 to 20 meV per atom."], "structure": {"cell": {"a": 3.593}, "sites": [["Y", "1a", 0, 0, 0], ["Au", "1b", 0.5, 0.5, 0.5]], "relaxed_in": "PBE0", "starting_structure": "a measured one from the Crystallography Open Database", "before_relaxation": {"space_group": "Pm-3m", "cell": {"a": 3.559}, "sites": [["Y", "1a", 0, 0, 0], ["Au", "1b", 0.5, 0.5, 0.5]]}}, "values": {"volume_Å3_per_atom": 23.19, "density_g_per_cm3": 10.24, "formation_energy_eV_per_atom": -0.863, "band_gap_eV": 0.0, "magnetic_order": "none"}, "measured": ["Measured at an unlisted temperature: a = 3.559 Å (Chao et al., Journal of Applied Physics, 1963; COD 1510318). The relaxed volume is 2.9% larger."], "notes_on_the_results": {"notes": ["Relaxed YAu: space group Pm-3m, 2 atoms in the primitive cell, 23.19 Å³ per atom, 10.24 g/cm³", "Neighbours: Y has 8 Au at 3.11 Å and 6 Y at 3.59 Å. Au has 8 Y at 3.11 Å and 6 Au at 3.59 Å.", "Formation energy: −0.863 eV per atom, from hcp Y (space group P6_3/mmc, ferromagnetic in the lowest state that our search found in PBE0, unlike the real metal) and fcc Au (space group Fm-3m).", "Magnetism: no moments. No lower state with moments came from a search in r²SCAN.", "r²SCAN had relaxed the crystal to 23.04 Å³ per atom.", "Band gap (PBE0): none, so it is a metal."]}, "run_times": {"this_calculation": ["r²SCAN single point, 12 runs: from 1 s (2 atoms, 1,372 k-points, light settings) to 9 s (4 atoms, 864 k-points, spin-polarised, light settings) on 4 vCPUs (AMD EPYC), summing to 39 s.", "r²SCAN relaxation, 2 runs (2 atoms, 4 steps): 5 s (2,048 k-points) and 8 s (4,394 k-points) on 4 vCPUs (AMD EPYC).", "PBE0 relaxation (2 atoms, 11×11×11 k-mesh, 4 steps): 81 s on 16 vCPUs (AMD EPYC).", "Together these used 25 vCPU-minutes."]}}